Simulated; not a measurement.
{"formula": "YPtAuGa2", "space_group": "P4/nmm", "property": "Mössbauer parameters", "of": {"nucleus": "197Au"}, "method": {"name": "r²SCAN", "program": "dft", "known_error": "Those of linear gold(I) were 11 to 38% too small, and those of square-planar gold(III) up to 1.9 mm/s off, most of all where the measured one is near zero."}, "notes": ["Spin–orbit coupling is left out, which can move the gradients at and beside Pt and Au. In our tests it moved some heavy elements' by next to nothing, and Bi's in Bi₂Se₃ by over half.", "The line was fitted to shifts from −1.47 to +2.45 mm/s, so one outside that range may be further off."], "caution": "Some of these results are doubtful; see the notes after them.", "values": {"sites": {"Au": {"isomer_shift_mm_per_s": null, "quadrupole_splitting_mm_per_s": -0.19}}}, "structure": {"origin_choice": 2, "cell": {"a": 4.26, "c": 10.482}, "sites": [["Y", "2c", 0.25, 0.25, 0.2614], ["Pt", "2c", 0.25, 0.25, 0.6293], ["Au", "2a", 0.75, 0.25, 0], ["Ga", "2b", 0.75, 0.25, 0.5], ["Ga", "2c", 0.25, 0.25, 0.8591]], "relaxed_in": "r²SCAN", "starting_structure": "a calculated one from the Open Quantum Materials Database"}, "ground_state": {"method": "r²SCAN", "program": "dft", "energy_above_hull_meV_per_atom": 11, "magnetic_order": "none"}, "notes_on_the_results": {"notes": ["The parameters are for atoms at rest. Velocities are for the γ ray of 77.3 keV. The splitting has the sign of eQVzz, for the ground level's tabulated quadrupole moment Q of +547 mb (Stone, IAEA, INDC(NDS)-0833, 2021).", "At Au the isomer shift comes out as +2.94 mm/s.", "At Au, a coarser mesh of k-points changes the quadrupole splitting by 0.05 mm/s.", "So its gradient, in 10²¹ V/m², isn't given as a value: Vzz = −1.74 along c and η = 0.", "By Löwdin's projections in the DFT code, Au's d orbitals hold 9.60 electrons, and dxy + dx²−y² − (dxz + dyz)/2 − dz² is +0.02, with z along the axis of Vzz. These counts move charge from anions to cations, so they compare only between sites with like neighbours, and to about 0.03 electron. A positive imbalance makes Vzz more positive, but uneven p orbitals, which aren't counted, often outweigh it.", "The isomer shift is against a source in Pt, from the density at the nucleus by a straight line that is fitted to the measured shifts of 12 sites. It misses those by nearly a fifth of their range, so the shift isn't given as a value."]}, "run_times": {"this_property": ["r²SCAN single point with electric field gradients (10 atoms, 2,048 k-points): 2.6 min on 4 vCPUs (Intel Xeon).", "r²SCAN single point with electric field gradients on a coarser k-mesh as a check (10 atoms, 968 k-points): 29 s on 4 vCPUs (Intel Xeon).", "r²SCAN single point (10 atoms, 486 k-points): 29 s on 4 vCPUs (AMD EPYC).", "Together these used 14 vCPU-minutes."]}}